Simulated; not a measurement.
{"formula": "BaLa2Zn", "space_group": "P4/mmm", "property": "plasma frequency and Fermi velocity", "method": {"name": "r²SCAN", "program": "The DFT code and BoltzTraP2 26.3.1", "known_error": "In our tests on 28 metals, its plasma frequencies missed the measured ones by 13% in the median and were mostly too high, most of all in the magnets Fe and FeSn, at 1.7 and 2.6 times the measured."}, "notes": ["BoltzTraP2 interpolated the bands from 2907 irreducible k-points. The sums over the Fermi surface are at 300 K, without spin–orbit coupling. The plasma frequency is Drude's, unscreened. All electrons are taken to have one mean free path λ, which isn't calculated. Correlations that make electrons heavier are left out.", "These are the figures of the magnetic order that is given, and can change much with that order."], "caution": "The crystal's structure or ground state is in some doubt; see the notes after the results.", "structure": {"cell": {"a": 3.896, "c": 10.029}, "sites": [["Ba", "1a", 0, 0, 0], ["La", "2h", 0.5, 0.5, 0.3394], ["Zn", "1b", 0, 0, 0.5]], "relaxed_in": "r²SCAN", "starting_structure": "a calculated one from the Alexandria database"}, "values": {"plasma_frequency_eV": 1.98, "rms_fermi_velocity_1e5_m_per_s": 2.56, "resistivity_times_mean_free_path_1e-16_ohm_m2": 35.9, "lowest_plasma_frequency_eV": 1.54, "highest_plasma_frequency_eV": 2.17, "resistivity_times_mean_free_path_along_best_axis_1e-16_ohm_m2": 32.0, "resistivity_times_mean_free_path_along_worst_axis_1e-16_ohm_m2": 47.8}, "ground_state": {"method": "r²SCAN", "program": "dft", "energy_above_hull_meV_per_atom": 75, "magnetic_order": "antiferromagnetic"}, "notes_on_the_results": {"notes": ["The plasma frequency is 2.17 eV in the ab plane and 1.54 along c, with a root mean square of 1.98. On their own k-mesh, these sums have 0.87 states per eV and atom at the Fermi level.", "The resistivity times λ is 32.0 × 10⁻¹⁶ Ω m² in the ab plane and 47.8 along c, with a harmonic mean of 35.9.", "The remaining notes are on the crystal's structure and ground state.", "DFT often gives a metal weak moments that the real one lacks, so this one's may not be real."]}, "run_times": {"this_property": ["r²SCAN single point with band energies, 13 runs (8 atoms, 720 k-points, spin-polarised): from 17 s (bands at 84 k-points) to 90 s (bands at 969 k-points) on 16 vCPUs, summing to 8.4 min.", "BoltzTraP2, band interpolation and Boltzmann transport, 6 runs (8 atoms): from 3 s (12 bands, 40 irreducible k-points) to 65 s (16 bands, 2,907 irreducible k-points) on 4 vCPUs (Intel Xeon), summing to 93 s.", "Together these used 2.4 vCPU-hours."]}}